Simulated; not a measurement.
{"film": "amorphous In–Ga–Zn oxide (In:Ga:Zn = 1:3:6)", "defect": "an oxygen vacancy", "series": "Oxygen vacancies in amorphous In–Ga–Zn oxide (In:Ga:Zn = 1:3:6), from site to site", "method": "Plane-wave PAW DFT in our DFT code, at the one k-point (¼, ¼, ¼) and at the film's own fixed lattice. r²SCAN found the structures, with the middle of a smooth cutoff at 330 eV in the searches and then at 540 eV. HSE06, DD-PBE0 and HISS are single points at those structures, at 510 eV. DD-PBE0 has 1/ε∞ = 0.288 of exact exchange, by the film's calculated ε∞, and HISS is a double range-separated hybrid. An even number of electrons was relaxed without spin, and then tested for a lower magnetic state in r²SCAN, but in the hybrids only at saddles with a narrow gap. \"HSE06, relaxed\" is no single point, but has each structure converged again in HSE06. At each charge DFT relaxed starting structures about the site, and for a full shell that stayed there a learned potential proposed more. The lowest form at the site was taken, which needn't be the lowest in the cell. Where hops were searched, it then settled, step by step, into any lower minimum that it reaches with its electrons kept, either over less than 0.2 eV or, if that minimum is no hop away, by a way no higher than its lowest hop. Values are for the settled form unless they say otherwise. A vacancy lies at that O site of the perfect film which is left over when all O are matched to those by the least movement, so it can move while trapped electrons stay on some of the same metals. An ionised one often settles at another site, and its main level then includes that move. Annealing, which wasn't done, would let an ionised one find lower sites and the glass close up further about it, and so raise its levels. A formation energy has the Fermi level at the conduction edge, counts O from ½O₂ and H from ½H₂ at rest, and has Kumagai and Oba's correction for a charge's images. A level (q/q′) is the Fermi level at which those charges tie. Levels are counted from the same method's conduction edge in the perfect cell, with its atoms at rest, so a negative one is in the gap and a positive one in the band. That edge is at Γ, from a 2×2×2 mesh. Electrons that spread over more than a quarter of the atoms are the band's, and give no value. Atoms' shares and charges, lengths and harmonic wavenumbers are r²SCAN's. A free energy adds the ideal gas and three modes for each atom that comes or goes, and no other change in the film's vibrations or edges. To see whether the glass itself had relaxed, each full shell's form was undone, with any missing O put back in the best of up to 25 holes. A form one hop away wasn't, and may include such a gain. It's the end of one of the lowest few hops, and others may end lower. In, Ga and Zn count as bonded to O within 2.65, 2.35 and 2.5 Å, and to H within 2.45, 2.2 and 2.25. A bond to O is broken or made if it passes that by 0.15 Å on both sides. Coordinates are in Å from the O, the vacant site, the H or the middle of two H.", "film's_making": "The film is modelled by 8 cubic, periodic and stoichiometric cells of 154 atoms, with no surface and no hydrogen of their own. A learned potential cooled each from a melt, at 10 K/ps from 1,900 to 700 K, at no pressure. r²SCAN relaxed the cells to zero pressure, though a cube keeps a shear stress of about 1 GPa, and aged them: it put a vacancy (neutral, and +2) or a proton at each O, or a hydride beside each metal atom, relaxed, undid that and relaxed again, and kept any form that was over 0.04 eV lower with no O–O or metal–metal bond. A wider search can still find lower ones. A sputtered or ALD film isn't made so, and its structure may differ.", "known_errors": "At 34 sites r²SCAN's search was repeated with twice the effort and another seed. Of their 60 forms, 49 kept their energy within 0.05 eV. Seven came out lower, by up to 0.4 eV (about 30% of r²SCAN's gap), and four higher, by up to 0.75. Forms in five compositions were relaxed again in cells eight times as large, in r²SCAN at the lower cutoff and with no new search. Some bare vacancies then gave their electrons to the band, and fell by 0.4 to 1.5 eV (30% of r²SCAN's gap or more), so the small cell can hold forms that a film wouldn't. They were all three neutral ones whose filled level lay within 0.3 eV of the conduction edge, three of 13 from there to 0.7, and seven of nine at +1 within 0.6, but none of 13 deeper forms. With electrons kept at the defect, 39 levels moved by 0.05 eV (root mean square; 4% of that gap), and 81 formation energies by 0.06, but 20 others, in which more than five atoms move over 0.5 Å, by 0.18 (15%). At the same structures, 16 r²SCAN levels differed in VASP by 0.04 eV, and 40 formation energies by 0.07 (root mean squares; 3 and 5% of the gap). From each method's conduction edge, 29 levels lay on average 0.57 eV higher in r²SCAN than in the RPA with G₀W₀'s edge, and 0.40 higher in HSE06 (19 and 14% of G₀W₀'s gap). DD-PBE0's and HISS's differed from the RPA's by 2 and 5% of it (root mean squares), though their gaps are 17% wider. Where the ionised vacancy barely stays at its site, how far it settles depends on the search. ", "lab_check": "We found no measured thermodynamic level or formation energy of this defect in an amorphous film, so those and their trends with composition are unchecked. In crystalline ZnO, each method makes the vacancy deep, with no stable +1 charge, as is observed. Its filled level's depth there was 32% (1.0 eV) less than its absorption peak's energy in HSE06, which misses our bar of 0.8 eV, and 9 to 11% less in DD-PBE0 and HISS. With no bar set, 53 neutral vacancies' filled levels in amorphous InGaZnO₄ were compared with the mean optical depths of states in two sorts of transistor, which were put down to vacancies only by comparison with DFT. On average HSE06's were 17 and 31% too shallow, DD-PBE0's 36 and 13% too deep, and HISS's within 15%. HSE06's gap of amorphous InGaZnO₄ is 21% under measured ones, and DD-PBE0's and HISS's are 8 to 9% over.", "cell": {"atoms": "In7 Ga21 Zn42 O84", "side_Å": 12.59, "film's_density_g/cm³": 5.44}, "site": "cell 7, site 151 (InGaZn2), an O that was chosen at random, apart from its cell's others", "that_O_in_the_perfect_film": {"its_metals_(and_how_many_O_each_has)": "Ga at 1.86 Å (4 O), Zn at 1.94 Å (4 O), Zn at 2.08 Å (5 O), In at 2.18 Å (5 O)", "Bader_charge_e": -1.31, "electron's_potential_energy_over_the_mean_at_O_eV": -0.45, "atoms_within_3.5_Å_xyz": "O 0.00 0.00 0.00; Ga 1.43 1.18 -0.07; Zn -1.24 0.29 1.47; Zn -0.88 0.59 -1.79; In -0.45 -2.08 -0.47; O -2.10 -1.02 -1.32; O 0.95 2.01 -1.66; O 1.30 2.16 1.45; O 0.70 -2.61 1.20; O 3.13 0.50 -0.10; O -1.82 -1.53 2.19; O -2.55 1.70 1.07; O 0.67 -2.62 -2.11; O -0.07 -0.01 -3.44"}, "cell's_gap_eV": {"r²SCAN": 1.67, "HSE06": 2.87, "DD-PBE0": 3.94, "HISS": 3.77, "HSE06, relaxed": 2.91}, "calculated_static_permittivity_in_the_correction": 11.7, "charges": [{"charge": "+2", "starting_structures": "27, of which 3 went to another place or bonding", "has_settled_at_another_O_site": {"its_metals_(and_how_many_O_each_has)": "Zn at 1.95 Å (4 O), In at 2.11 Å (6 O), In at 2.13 Å (5 O)", "Bader_charge_e": -1.28, "electron's_potential_energy_over_the_mean_at_O_eV": 0.98}, "from_the_chosen_site_Å": 5.14, "film's_change": {"furthest_move": "O by 3.31 Å", "move_over_0.5_Å": "2 O, 1 Zn and 1 In", "bonds_broken": "2 In–O and 2 Zn–O", "bonds_made": "2 In–O, 1 Ga–O and 4 Zn–O"}, "atoms_within_3.5_Å_xyz": "O -1.15 1.43 -0.83; Zn 1.13 1.78 -0.67; In 1.13 -2.04 -0.36; In -1.69 -0.27 -2.03; O -0.36 -2.04 -1.94; O 1.19 1.01 -2.39; O -0.39 -2.88 0.71; O 2.73 1.30 0.50; O 2.74 -1.09 -1.11; O 2.18 -1.56 1.69; Zn -1.08 2.93 0.54; O 0.79 3.02 0.82; O -2.77 -1.55 -0.82; Zn 1.67 2.01 2.19; Zn -1.45 -2.21 2.17", "formation_energy_eV": {"r²SCAN": 3.16, "HSE06": 3.48, "DD-PBE0": 4.43, "HISS": 4.44, "HSE06, relaxed": 3.51}, "of_which_the_images'_correction_in_r²SCAN_eV": 0.53, "a_lower_form_one_hop_away": {"hop": "the vacancy moves", "barrier_in_r²SCAN_eV": 0.33, "formation_energy_eV": {"r²SCAN": 2.57, "HSE06": 2.9, "DD-PBE0": 3.85, "HISS": 3.83, "HSE06, relaxed": 2.94}}, "formation_energy_at_the_chosen_site,_before_it_settles_eV": {"r²SCAN": 4.48, "HSE06": 4.87, "DD-PBE0": 5.85, "HISS": 5.94, "HSE06, relaxed": 4.88}}, {"charge": "+1", "starting_structures": "7, of which 1 gave electrons to the conduction band", "trapped_electrons": {"of_the_highest_filled_level": "Ga with 3 O has 30% (and gains 0.51 e), In with 4 O has 7% (and gains 0.16 e)", "closest_of_those_metals": "Ga–In at 3.37 Å, against 3.78 in the perfect film"}, "film's_change": {"furthest_move": "O by 1.33 Å", "move_over_0.5_Å": "3 O and 3 Zn", "bonds_broken": "1 In–O and 3 Zn–O", "bonds_made": "1 In–O and 2 Zn–O"}, "trapped_electrons'_Kohn–Sham_level_eV": {"r²SCAN": -0.81, "HSE06": -1.44, "DD-PBE0": -2.4, "HISS": -2.01, "HSE06, relaxed": -1.42}, "formation_energy_eV": {"r²SCAN": 4.38, "HSE06": 4.5, "DD-PBE0": 5.04, "HISS": 5.26, "HSE06, relaxed": 4.52}, "of_which_the_images'_correction_in_r²SCAN_eV": 0.12}, {"charge": "0", "starting_structures": "33", "trapped_electrons": {"of_the_highest_filled_level": "In with 3 O has 18% (and gains 0.71 e), Ga with 3 O has 14% (and gains 0.53 e)", "closest_of_those_metals": "In–Ga at 2.63 Å, against 3.78 in the perfect film"}, "film's_change": {"furthest_move": "In by 1.31 Å", "move_over_0.5_Å": "1 In, 3 O and 4 Zn", "bonds_broken": "1 In–O and 5 Zn–O", "bonds_made": "3 Zn–O"}, "atoms_within_3.5_Å_xyz": "O -1.36 -0.64 -0.34; In 0.68 -1.42 -0.37; Ga 1.64 1.01 -0.14; Zn -0.85 0.69 -1.77; Zn -1.56 0.16 1.45; O 0.87 1.94 -1.62; O 1.26 2.05 1.34; O 0.74 -2.66 1.28; O -2.52 1.80 1.01; O 0.51 -2.67 -2.06; O -1.84 -1.57 2.43; O -0.16 -0.01 -3.42; Zn -2.82 -1.98 -0.24", "trapped_electrons'_Kohn–Sham_level_eV": {"r²SCAN": -1.39, "HSE06": -2.21, "DD-PBE0": -3.19, "HISS": -2.86, "HSE06, relaxed": -2.17}, "formation_energy_eV": {"r²SCAN": 3.76, "HSE06": 3.58, "DD-PBE0": 3.66, "HISS": 3.97, "HSE06, relaxed": 3.57}}], "level_(+2/0)_from_the_conduction_edge_eV": {"r²SCAN": 0.3, "HSE06": 0.05, "DD-PBE0": -0.38, "HISS": -0.23, "HSE06, relaxed": 0.03}, "that_level_with_the_lower_forms_one_hop_away_eV": {"r²SCAN": 0.6, "HSE06": 0.34, "DD-PBE0": -0.09, "HISS": 0.07, "HSE06, relaxed": 0.32}, "stable_charge_at_the_conduction_edge,_before_any_hop": {"r²SCAN": "+2", "HSE06": "+2", "DD-PBE0": "0", "HISS": "0", "HSE06, relaxed": "+2"}, "those_methods_agree_on_it": false, "levels_with_every_charge_at_the_chosen_site_eV": {"(+2/0)": {"r²SCAN": -0.36, "HSE06": -0.65, "DD-PBE0": -1.09, "HISS": -0.99, "HSE06, relaxed": -0.66}, "(+2/+1)": {"r²SCAN": -0.1, "HSE06": -0.37, "DD-PBE0": -0.81, "HISS": -0.69, "HSE06, relaxed": -0.37}, "(+1/0)": {"r²SCAN": -0.62, "HSE06": -0.93, "DD-PBE0": -1.38, "HISS": -1.29, "HSE06, relaxed": -0.95}}, "correlation_energy_U_there,_the_second_electron's_level_less_the_first's_eV": {"r²SCAN": -0.52, "HSE06": -0.56, "DD-PBE0": -0.57, "HISS": -0.6, "HSE06, relaxed": -0.58}, "notes": ["At charge +2, it settled further once its search was pooled with another in this cell.", "In HISS, the other charge is the stable one after that hop."], "note_on_the_runs": "A run of rough relaxations has up to four, with the time of all and the steps of the longest.", "run_times": ["rough r²SCAN relaxations of a search, in our DFT code, 48 runs (153 to 154 atoms): 41 to 590 s each on 8 vCPUs (AMD EPYC, Intel Xeon).", "relaxations with a learned potential, and not DFT, 2 runs (153 atoms): 4 to 5 s each on one shared H100.", "rough r²SCAN relaxations of a search, in our DFT code, 12 runs (153 to 154 atoms): 92 to 1,621 s each on 4 vCPUs (AMD EPYC 9755, Intel Xeon).", "r²SCAN relaxation and single point, in our DFT code, 4 runs (153 atoms): 198 to 748 s each on 8 vCPUs (AMD EPYC, AMD EPYC 9755).", "single points in HSE06, DD-PBE0, HISS, with the search for lower states, in our DFT code (153 atoms): 45 s on one H100.", "HSE06 relaxation and single point, in our DFT code (153 atoms): 24 s on one H100.", "single points in HSE06, DD-PBE0, HISS, with the search for lower states, in our DFT code, 4 runs (153 to 154 atoms): 35 to 121 s each on one H200.", "HSE06 relaxation and single point, in our DFT code, 4 runs (153 to 154 atoms): 18 to 62 s each on one H200.", "the molecule O₂ in each method, in our DFT code (2 atoms): 270 s on 8 vCPUs (AMD EPYC).", "r²SCAN force constants by finite differences, in our DFT code (154 atoms): 183 s on 8 vCPUs (AMD EPYC).", "r²SCAN relaxation and single point, in our DFT code (154 atoms): 21 s on one H200.", "single points in r²SCAN, HSE06, DD-PBE0, HISS, with the search for lower states, in our DFT code (154 atoms): 91 s on one H200.", "single points in HSE06, with the search for lower states, in our DFT code (154 atoms): 38 s on one H200."]}